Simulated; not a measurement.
{"formula": "RbKNp2Cl8", "space_group": "P-1", "property": "relaxed structure and formation energy", "method": {"name": "r²SCAN+U (U = 1 eV on Np)", "program": "dft", "known_error": "On 18 oxides and halides of Np and Pu in our tests, each left out of the fit of its elements' energies, it missed measured formation enthalpies by 0.04 eV per atom on average, but, partly against estimated enthalpies, it put some halides 0.05 to 0.27 too low."}, "notes": ["A learned potential took the relaxation's first steps, and DFT finished it. No distortion of lower symmetry was looked for, except any that an order of spins or orbitals brings, so the crystal may be unstable against one.", "The values with spin–orbit coupling rest on a further run, with no atom moved and the spins started along c. All the others leave it out.", "The hull is built from a list of measured and predicted phases of these elements, in the same method. Most of those were relaxed by a learned potential and then loosely by DFT, which in a few left the potential's cell as it was.", "The energies of the metals with a U, and of O₂, F₂ and Cl₂, each have a shift that is fitted to measured formation enthalpies.", "In our tests on halides, partly against estimated enthalpies, the method favoured trivalent Np too much, by up to 0.25 eV per atom, which bears on the energy above the hull.", "A label such as Cl1 counts that element's sites, in the structure's order.", "The formation energy is relative to bcc Rb, bcc K, Np's fitted energy and Cl₂'s fitted energy.", "Our list of phases has no other structure of this formula, so none was compared.", "The moments on neptunium are the spins alone, without the orbital moment, which opposes the spin and is usually as large or larger. The real moments on neptunium, and their order, may be quite different, or they may vanish.", "Neptunium has no stable isotope, so this crystal is radioactive.", "The formation energy isn't corrected for spin–orbit coupling.", "In our tests on NpO₂ and PuO₂, the gap in r²SCAN+U was 0.9 to 1.4 eV too narrow (against the measured gaps in McCleskey et al., J. Appl. Phys. 113, 013515, 2013).", "With spin–orbit coupling a gap in r²SCAN+U is usually too narrow, so it needn't be nearer the real one than the gap without.", "r²SCAN+U can choose the wrong magnetic order, or give one to a crystal that really has none."], "caution": "Some of these results are doubtful; see the notes after them.", "structure": {"cell": {"a": 6.576, "b": 7.396, "c": 8.721, "alpha": 90.45, "beta": 91.45, "gamma": 91.24}, "sites": [["Rb", "1a", 0, 0, 0], ["K", "1b", 0, 0, 0.5], ["Np", "2i", 0.4999, 0.5003, 0.2522], ["Cl", "2i", 0.2621, 0.1996, 0.2656], ["Cl", "2i", 0.2674, 0.195, 0.7471], ["Cl", "2i", 0.277, 0.6376, 0.4971], ["Cl", "2i", 0.2789, 0.6302, 0.9963]], "relaxed_in": "r²SCAN+U (U = 1 eV on Np)", "before_relaxation": {"source": "a calculated one from the Alexandria database", "space_group": "P-1", "cell": {"a": 6.923, "b": 7.294, "c": 8.675, "alpha": 90.53, "beta": 90.88, "gamma": 92.3}, "sites": [["Rb", "1a", 0, 0, 0], ["K", "1b", 0, 0, 0.5], ["Np", "2i", 0.4999, 0.5001, 0.2519], ["Cl", "2i", 0.2635, 0.2009, 0.2632], ["Cl", "2i", 0.2651, 0.1993, 0.7466], ["Cl", "2i", 0.2954, 0.6417, 0.4987], ["Cl", "2i", 0.2971, 0.6365, 0.9983]]}}, "values": {"formation_energy_eV_per_atom": -2.324, "energy_above_hull_meV_per_atom": 89, "band_gap_eV": 2.65, "gap_is_direct": true, "least_direct_gap_eV": 2.65, "density_g_per_cm3": 3.46, "volume_Å3_per_atom": 35.32, "magnetic_order": "ferromagnetic", "kind_of_order_is_decided_in_this_method": false, "net_moment_μB_per_formula_unit": 8.0, "band_gap_with_spin_orbit_eV": 2.45, "dimensions_of_bonding": 3, "is_polar": false, "nearest_neighbours_Å": {"Np–Cl": 2.7, "K–Cl": 3.07, "Rb–Cl": 3.19}, "neighbours": {"Rb": "6 Cl (4 at 3.19 and 2 at 3.33 Å) [RbCl₆ octahedron, angles 85 to 95°]", "K": "6 Cl (2 at 3.07, 2 at 3.08 and 2 at 3.27 Å) [KCl₆ octahedron, angles 86 to 94°]", "Np": "6 Cl (2 at 2.70, 1 at 2.81 and 3 at 2.82 Å) [NpCl₆ octahedron, angles 77 to 102°]", "Cl1 and Cl2": "1 Np at 2.70 Å, 1 K at 3.07 to 3.08 Å and 1 Rb at 3.19 Å", "Cl3": "2 Np at 2.81 and 2.82 Å (100° apart) and 1 K at 3.27 Å", "Cl4": "2 Np at 2.82 Å (103° apart) and 1 Rb at 3.33 Å"}, "lowest_mixture_of_other_formulas": [{"formula": "NpCl3", "space_group": "P6_3/m", "share_of_atoms": 0.333, "formation_energy_eV_per_atom": -2.461, "structure_is_from": "the Materials Project"}, {"formula": "K2NpCl5", "space_group": "Pnma", "share_of_atoms": 0.333, "formation_energy_eV_per_atom": -2.386, "structure_is_by_analogy": true}, {"formula": "Rb2NpCl5", "space_group": "Pnma", "share_of_atoms": 0.333, "formation_energy_eV_per_atom": -2.394, "structure_is_by_analogy": true}], "energy_above_that_mixture_meV_per_atom": 89}, "notes_on_the_results": {"notes": ["The lowest orders that were compared lie within 1 meV per magnetic atom of each other, so in this method the crystal would order only below about 10 K, if at all, unless other pairs of spins couple more strongly.", "Through its 6 Cl, Np shares edges with 2 Np. That count leaves out Rb and K.", "The magnetic order is undecided, since the lowest states are too close to rank with confidence.", "Occupations of the f shells' natural orbitals, out of 1 for each spin, with U = 1 eV on Np: Np, majority 1.00 × 3, 0.99, 0.04 × 2, 0.01 and minority 0.04 × 2, 0.03, 0.01 × 3, 0.00. These 5f orbitals are found without spin–orbit coupling, which would mix them, so the real states are combinations of them.", "The electrons with a U may settle in several states, and this is the lowest that a search found in this cell.", "The band gap is direct, at Γ. Both edges of the gap belong to the majority spin."]}, "run_times": {"relaxation_and_ground_state": ["The learned potential PET-OMat, first guess at the structure, which DFT may not use (12 atoms): 11 s on 4 vCPUs (Intel Xeon).", "r²SCAN+U single point, 10 runs (12 atoms, spin-polarised): from 41 s (24 k-points, light settings) to 5.4 min (24 k-points) on 4 vCPUs (Intel Xeon), summing to 13 min.", "r²SCAN+U single point, 15 runs (spin-polarised, light settings): from 12 s (12 atoms, 32 k-points) to 74 s (24 atoms, 12 k-points) on 16 vCPUs (Intel Xeon), summing to 8.4 min.", "r²SCAN+U search for the lowest filling of the orbitals, 2 runs (12 atoms, 8 k-points, spin-polarised, light settings): 77 to 98 s each on 4 vCPUs (Intel Xeon).", "r²SCAN+U relaxation, 3 runs (spin-polarised): from 2.0 min (24 atoms, 48 k-points, 2 steps) to 13 min (12 atoms, 24 k-points, 28 steps) on 16 vCPUs, summing to 18 min.", "r²SCAN+U single point with band energies, 3 runs (12 atoms, spin-polarised): from 29 s (18 k-points, bands at 16 k-points) to 2.1 min (96 k-points, bands at 113 k-points) on 16 vCPUs (Intel Xeon), summing to 3.3 min.", "r²SCAN+U+SOC single point with band energies, 2 runs (12 atoms, 18 k-points): 2.7 min (bands at 16 k-points) and 14 min (with a search for the band edges over many further k-points) on 16 vCPUs (Intel Xeon).", "Together these used 13 vCPU-hours."]}}